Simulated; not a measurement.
{"formula": "MgNi3F8", "space_group": "R-3m", "property": "refractive index and optical absorption", "method": {"name": "r²SCAN+U+rVV10 by independent particles, moved to HSE06's gap, without excitons, local fields, phonons or spin–orbit coupling", "program": "dft", "known_error": "We have no test on magnets, and in our tests on 54 other crystals with direct gaps over 1.2 eV, it missed the refractive index measured below the gap by 3% on average."}, "notes": ["In a magnet one shift for all transitions is crude, and those within an ion's own shell, which colour many such crystals, are missing. Local fields would lower the index and the absorption most for light polarised perpendicular to its layers. In our tests on four layered semiconductors, that index less the one within the layers was 0.2 to 0.6 too high, so a large birefringence may be half the real one, and a small one many times too small or of the wrong sign.", "The onsets share the error of HSE06's gap. In our tests on 44 magnetic insulators of 3d metals, HSE06 missed the measured gap, mostly an edge of absorption, by 0.7 eV on average, and was usually too wide.", "Coordinates of k are in the reciprocal axes of the conventional cell.", "The remaining notes are on the crystal's structure and ground state.", "In our tests on five chlorides and bromides, the gap in r²SCAN with a U was up to 1.5 eV too narrow. We have tested no fluoride, whose gap may be several eV too narrow.", "r²SCAN+U+rVV10 can choose the wrong magnetic order, or give one to a crystal that really has none."], "caution": "The crystal's structure or ground state is in some doubt; see the notes after the results.", "structure": {"cell": {"a": 6.156, "c": 12.263}, "sites": [["Mg", "3a", 0, 0, 0], ["Ni", "9e", 0.5, 0, 0], ["F", "6c", 0, 0, 0.2547], ["F", "18h", 0.1657, 0.8343, 0.0769]], "relaxed_in": "r²SCAN+U+rVV10 (U = 2.4 eV on Ni)", "starting_structure": "a calculated one from the Alexandria database"}, "values": {"refractive_index_at_long_wavelengths": 1.52, "electronic_permittivity": 2.3, "refractive_index_at_589_nm": 1.53, "refractive_index_at_589_nm_by_polarisation": {"across c": 1.55, "along c": 1.48}, "birefringence_at_long_wavelengths": 0.057, "birefringence_at_589_nm": 0.06, "abbe_number": 74, "onset_of_direct_absorption_at_1_per_μm_eV": 6.33, "onset_above_band_gap_eV": 0.26, "onset_of_direct_absorption_at_10_per_μm_eV": 7.79, "direct_absorption_at_589_nm_per_μm": 0, "efficiency_of_an_ideal_solar_cell_0.5_μm_thick_by_direct_absorption_percent": 0.0}, "ground_state": {"method": "r²SCAN+U+rVV10", "program": "dft", "energy_above_hull_meV_per_atom": 106, "magnetic_order": "ferromagnetic", "kind_of_order_is_decided_in_this_method": false}, "notes_on_the_results": {"notes": ["Every transition is moved up by 1.06 eV, which makes the least direct gap 6.21 eV, as in HSE06. The band gap in HSE06 is 6.07 eV, and without phonons nothing is absorbed between the two.", "The transition across r²SCAN+U+rVV10's least direct gap, at a point near k = (0, 0.4, 0.8), is forbidden or nearly so: its Kane energy 2|p|²/m is under 0.01 eV. The first transition at that point whose mean Kane energy is 1 eV or more lies 2.83 eV higher.", "The polarisations' onsets lie close together: their spread, from where one reaches 1 per μm to where all do, is 0.03 eV.", "Up to 13 eV, the mean ε₂, smoothed by 0.1 eV, has peaks of 0.31 at 6.9 eV, 1.7 at 8.8 eV and 1.6 at 9.8 eV.", "The remaining notes are on the crystal's structure and ground state.", "The magnetic order is undecided, since the lowest states are too close to rank with confidence.", "The gap depends on the order: in r²SCAN+U+rVV10 and on the same k-points, another state, with opposed spins and no net moment, has a gap that is 0.16 eV wider."]}, "run_times": {"this_property": ["HSE06 single point with band energies (12 atoms, 50 k-points, bands at 4 k-points, spin-polarised): 29 s on 16 vCPUs (AMD EPYC).", "r²SCAN+U+rVV10 single point with independent-particle optics, 2 runs (12 atoms, 400 k-points, spin-polarised): 24 s (1 k-point for the optics, 37 empty bands) and 2.0 min (47 empty bands, k·p interpolation between the k-points) on 16 vCPUs (AMD EPYC).", "Together these used 47 vCPU-minutes."]}}